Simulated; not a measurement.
{"formula": "Ba2ThBe2As4", "space_group": "C2/m", "property": "effective masses", "method": {"name": "r²SCAN+rVV10 without spin–orbit coupling or phonons, as the bare bands' conductivity masses, averaged over each edge's carriers at 300 K", "program": "The DFT code and BoltzTraP2 26.3.1", "known_error": "We have no test on the bands of thorium, whose masses depend strongly on the functional."}, "notes": ["A carrier's mass is the harmonic mean over directions.", "The distance to the next band is the least at one k-point, among the states within 0.1 eV of the edge.", "In reality an actinide's 5f bands are much changed by spin–orbit coupling and by correlation, which are left out, so the figures for any edge that is made of them are only a rough guide.", "Coordinates of k are in the reciprocal axes of the conventional cell."], "caution": "The crystal's structure or ground state is in some doubt; see the notes after the results.", "structure": {"cell": {"a": 15.36, "b": 4.127, "c": 7.686, "beta": 111.01}, "sites": [["Ba", "4i", 0.1361, 0, 0.5738], ["Th", "2a", 0, 0, 0], ["Be", "4i", 0.3251, 0, 0.0229], ["As", "4i", 0.2066, 0, 0.1578], ["As", "4i", 0.475, 0, 0.2477]], "relaxed_in": "r²SCAN+rVV10", "starting_structure": "a calculated one from the Alexandria database"}, "values": {"electron_mass_mₑ": 0.33, "electron_masses_by_direction_mₑ": {"along b": 0.2, "at 8° from c": 0.32, "at 8° from the normal to the bc plane": 1.2}, "electron_density_of_states_mass_mₑ": 0.39, "effective_density_of_conduction_states_at_300_K_per_cm3": 6.2e+18, "conduction_bottom_at": "zone-boundary point k = (1, 0, 0)", "distance_to_the_next_conduction_band_eV": 1.24, "hole_mass_mₑ": 0.51, "hole_masses_by_direction_mₑ": {"at 4° from c": 0.32, "along b": 0.5, "at 4° from the normal to the bc plane": 1.5}, "hole_density_of_states_mass_mₑ": 1.3, "effective_density_of_valence_states_at_300_K_per_cm3": 3.7e+19, "valence_top_at": "near k = (1, 0.19, 0)", "distance_to_the_next_valence_band_eV": 0.42}, "ground_state": {"method": "r²SCAN+rVV10", "program": "dft", "energy_above_hull_meV_per_atom": 50, "magnetic_order": "none"}, "notes_on_the_results": {"notes": ["The remaining notes are on the crystal's structure and ground state.", "In r²SCAN+rVV10, a gap as narrow as this crystal's is often half the real one, or less."]}, "run_times": {"this_property": ["r²SCAN+rVV10 single point with band energies, 5 runs (9 atoms, 108 k-points): from 13 s (bands at 295 k-points) to 17 s (bands at 320 k-points) on 16 vCPUs (Intel Xeon), summing to 76 s.", "BoltzTraP2, band interpolation and Boltzmann transport (9 atoms, 4 bands, 592 irreducible k-points): 5 s on 4 vCPUs (AMD EPYC).", "Together these used 21 vCPU-minutes."]}}